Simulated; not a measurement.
{"formula": "C19H19FeN", "space_group": "P2_1", "property": "effective masses", "method": {"name": "r²SCAN+rVV10 without spin–orbit coupling or phonons, as the bare bands' conductivity masses, averaged over each edge's carriers at 300 K", "program": "The DFT code and BoltzTraP2 26.3.1"}, "notes": ["A carrier's mass is the harmonic mean over directions.", "The distance to the next band is the least at one k-point, among the states within 0.1 eV of the edge.", "A density-of-states mass gives the effective density of states at 300 K, and can lie under the conductivity mass where a band isn't parabolic.", "Values are capped at 50 mₑ. A heavier mass is only rough, and the interpolation's noise can make it far too light.", "Coordinates of k are in the reciprocal axes of the conventional cell.", "The remaining notes are on the crystal's structure and ground state.", "In a crystal of molecules, the gap in r²SCAN+rVV10 was typically 35 to 45% narrower than by G₀W₀ in our tests."], "structure": {"cell": {"a": 5.751, "b": 7.304, "c": 17.127, "beta": 92.87}, "sites": [["N", "2a", 0.0747, 0.0025, 0.2038], ["H", "2a", -0.0086, 0.4395, 0.543], ["H", "2a", 0.0054, 0.8094, 0.8842], ["H", "2a", 0.0915, 0.2778, 0.853], ["H", "2a", 0.129, 0.254, 0.9839], ["H", "2a", 0.1498, 0.2645, 0.3396], ["H", "2a", 0.1081, 1.0116, 0.5849], ["H", "2a", 0.1726, 0.6618, 0.2541], ["H", "2a", 0.2483, 0.5718, 0.1627], ["H", "2a", 0.2463, 0.6792, 0.4619], ["H", "2a", 0.2836, 0.4788, 0.8027], ["H", "2a", 0.2715, 0.2985, 0.6588], ["H", "2a", 0.3046, 0.9513, 0.3493], ["H", "2a", 0.3215, 0.1861, 0.4723], ["H", "2a", 0.38, 0.97, 0.8668], ["H", "2a", 0.4174, 0.7502, 0.2072], ["H", "2a", 0.387, 0.5808, 0.0162], ["H", "2a", 0.4726, 0.0298, 0.1153], ["H", "2a", 0.4378, 0.2446, 0.2377], ["H", "2a", 0.4561, 0.5022, 0.352], ["Fe", "2a", 0.3052, 0.6703, 0.6255], ["C", "2a", 0.0311, 0.7973, 0.6733], ["C", "2a", 0.034, 0.8252, 0.0091], ["C", "2a", 0.0836, 0.8379, 0.1555], ["C", "2a", 0.1104, 0.8565, 0.9345], ["C", "2a", 0.129, 0.5541, 0.7802], ["C", "2a", 0.1655, 0.8832, 0.0751], ["C", "2a", 0.1675, 0.9269, 0.6335], ["C", "2a", 0.1739, 0.4699, 0.5538], ["C", "2a", 0.18, 0.7107, 0.7319], ["C", "2a", 0.2408, 0.6967, 0.1975], ["C", "2a", 0.308, 0.5964, 0.5109], ["C", "2a", 0.3204, 0.9461, 0.925], ["C", "2a", 0.3228, 0.3943, 0.6147], ["C", "2a", 0.3729, 0.9774, 0.0648], ["C", "2a", 0.3997, 0.9219, 0.6671], ["C", "2a", 0.4095, 0.7878, 0.7275], ["C", "2a", 0.4512, 0.0077, 0.9904], ["C", "2a", 0.4518, 0.9742, 0.3901], ["C", "2a", 0.4611, 0.0991, 0.4544]], "relaxed_in": "r²SCAN+rVV10", "starting_structure": "a measured one from the Crystallography Open Database"}, "values": {"electron_mass_mₑ": 12, "electron_masses_by_direction_mₑ": {"along b": 7.1, "at 17° from [10−1]": 14, "at 35° from the normal to the bc plane": 38}, "electron_density_of_states_mass_mₑ": 5.9, "effective_density_of_conduction_states_at_300_K_per_cm3": 3.6e+20, "conduction_bottom_at": "zone-boundary point k = (0.5, 0, 0)", "distance_to_the_next_conduction_band_eV": 0.01, "hole_mass_mₑ": "over 50", "hole_masses_by_direction_mₑ": {"along b": 25, "along a": "over 50", "normal to the ab plane": "over 50"}, "hole_density_of_states_mass_mₑ": 14, "effective_density_of_valence_states_at_300_K_per_cm3": 1.4e+21, "valence_top_at": "Γ", "distance_to_the_next_valence_band_eV": 0.0}, "ground_state": {"method": "r²SCAN+rVV10", "program": "dft", "energy_above_hull_meV_per_atom": 175, "magnetic_order": "none"}, "notes_on_the_results": {"notes": ["Holes, whose edge lies at Γ: 25.3 mₑ along b, 84 along a and 5400 normal to the ab plane, with a harmonic mean of 58. Their density-of-states mass, with all bands and valleys, is 14.3 mₑ. At the edge's own wavevector, the next band lies 0.07 eV lower. Among the states within 0.1 eV of the edge, that vertical distance falls to zero.", "The remaining notes are on the crystal's structure and ground state.", "Its volume ends 7% smaller than in the measured structure from which it began. The calculation leaves out thermal and zero-point expansion."], "on_the_method": {"known_error": "We have no test on crystals of molecules or on bands as narrow as its electrons' and holes', whose masses depend strongly on the functional, and whose real carriers often hop as small polarons."}}, "run_times": {"this_property": ["r²SCAN+rVV10 single point with band energies, 5 runs (80 atoms, 12 k-points): from 8 s (bands at 1 k-point) to 4.4 min (bands at 320 k-points) on 16 vCPUs, summing to 9.6 min.", "BoltzTraP2, band interpolation and Boltzmann transport (80 atoms, 10 bands, 111 irreducible k-points): 3 s on 4 vCPUs (AMD EPYC).", "Together these used 2.5 vCPU-hours."]}}